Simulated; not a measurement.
{"series": "Ions by the loss of PH3 from MCp(PH3), in the gas", "what_changes": "the central atom, M", "about": "These values are gathered from the members' own records, and the series may have further members that aren't given here. A pair of members is compared in the methods that have both. The methods disagree on it if two put it in opposite orders, each by more than any stated margin, and it's otherwise too close to tell if one is within that margin. Signs are counted likewise. A percentage is null where the mean size is within the margin. Agreement between methods doesn't show that they're right.", "quantities": [{"quantity": "the threshold at 0 K of dissociative ionisation, in eV", "methods_and_checks": ["A threshold is the least energy that an electron has to bring for the parts at rest, with no barrier or resonance calculated, and a negative one means that the step gives out energy. Single points in PySCF, in a triple-zeta basis with diffuse functions (quadruple zeta for CCSD(T)), on ωB97X-D3(BJ) structures, with a shared spin–orbit shift and, unless the value is vertical, zero-point energy. A member may never have been made. Each ion has the lowest form that any start reached. Other isomers weren't searched for, and may lie lower. The check that follows covers only the members that are marked as within it. On 16 measured thresholds of dissociative ionisation (of halomethanes, three hydrides and three carbonyls), ωB97M-V is off by a mean of 0.25 eV (2.1%), which passes the limit of 3% that was set beforehand, as do its trends."], "members": [{"member": "e⁻ + CoCp(PH3) → CoCp⁺ + PH3 + 2 e⁻", "ωB97M-V": 8.16, "PBE0-D3(BJ)": 8.25, "r²SCAN-D4": 8.62, "B2GP-PLYP-D3(BJ)": 8.77, "CCSD(T)": 8.46}, {"member": "e⁻ + RhCp(PH3) → RhCp⁺ + PH3 + 2 e⁻", "note": "The singlet of RhCp(PH3) lies too close to its triplet to be sure of its spin.", "ωB97M-V": 7.96, "PBE0-D3(BJ)": 8.15, "r²SCAN-D4": 8.29, "B2GP-PLYP-D3(BJ)": 8.12, "CCSD(T)": 8.09}, {"member": "e⁻ + IrCp(PH3) → IrCp⁺ + PH3 + 2 e⁻", "ωB97M-V": 8.69, "PBE0-D3(BJ)": 8.9, "r²SCAN-D4": 9.11, "B2GP-PLYP-D3(BJ)": 8.89, "CCSD(T)": 8.84}, {"member": "e⁻ + CuCp(PH3) → CuCp⁺ + PH3 + 2 e⁻", "ωB97M-V": 9.17, "PBE0-D3(BJ)": 9.27, "r²SCAN-D4": 9.52, "B2GP-PLYP-D3(BJ)": 9.55, "CCSD(T)": 9.51}], "agreement": {"margin": 0.05, "all methods": {"on_each_member's_sign": {"agree": 4, "disagree": 0}, "on_each_pair's_order": {"agree": 6, "disagree": 0}}, "PBE0-D3(BJ) against ωB97M-V": {"on_each_member's_sign": {"agree": 4, "disagree": 0}, "on_each_pair's_order": {"agree": 6, "disagree": 0}, "mean_difference": 0.148, "mean_absolute_difference_as_percent_of_the_mean_size": 1.7, "mean_absolute_difference_in_changes_between_members_as_percent_of_their_mean_size": 10.8}, "r²SCAN-D4 against ωB97M-V": {"on_each_member's_sign": {"agree": 4, "disagree": 0}, "on_each_pair's_order": {"agree": 6, "disagree": 0}, "mean_difference": 0.39, "mean_absolute_difference_as_percent_of_the_mean_size": 4.6, "mean_absolute_difference_in_changes_between_members_as_percent_of_their_mean_size": 11.1}, "B2GP-PLYP-D3(BJ) against ωB97M-V": {"on_each_member's_sign": {"agree": 4, "disagree": 0}, "on_each_pair's_order": {"agree": 6, "disagree": 0}, "mean_difference": 0.338, "mean_absolute_difference_as_percent_of_the_mean_size": 4.0, "mean_absolute_difference_in_changes_between_members_as_percent_of_their_mean_size": 36.8}, "CCSD(T) against ωB97M-V": {"on_each_member's_sign": {"agree": 4, "disagree": 0}, "on_each_pair's_order": {"agree": 6, "disagree": 0}, "mean_difference": 0.23, "mean_absolute_difference_as_percent_of_the_mean_size": 2.7, "mean_absolute_difference_in_changes_between_members_as_percent_of_their_mean_size": 18.8}}}, {"quantity": "the threshold at 0 K of dissociative attachment, with the electron on what remains, in eV", "methods_and_checks": ["A threshold is the least energy that an electron has to bring for the parts at rest, with no barrier or resonance calculated, and a negative one means that the step gives out energy. Single points in PySCF, in a triple-zeta basis with diffuse functions (quadruple zeta for CCSD(T)), on ωB97X-D3(BJ) structures, with a shared spin–orbit shift and, unless the value is vertical, zero-point energy. A member may never have been made. Each ion has the lowest form that any start reached. Other isomers weren't searched for, and may lie lower. Thresholds of attachment aren't checked against measurements."], "members": [{"member": "e⁻ + CoCp(PH3) → CoCp⁻ + PH3", "note": "CoCp⁻ keeps 1 imaginary mode, of up to 175i cm⁻¹, which pushing the atoms that way didn't remove.", "ωB97M-V": 0.77, "PBE0-D3(BJ)": 0.8, "r²SCAN-D4": 0.9, "B2GP-PLYP-D3(BJ)": 0.93, "CCSD(T)": 0.81}, {"member": "e⁻ + RhCp(PH3) → RhCp⁻ + PH3", "note": "The singlet of RhCp(PH3) lies too close to its triplet to be sure of its spin.", "ωB97M-V": 0.89, "PBE0-D3(BJ)": 0.98, "r²SCAN-D4": 1.03, "B2GP-PLYP-D3(BJ)": 1.07, "CCSD(T)": 0.88}, {"member": "e⁻ + IrCp(PH3) → IrCp⁻ + PH3", "ωB97M-V": 1.21, "PBE0-D3(BJ)": 1.36, "r²SCAN-D4": 1.31, "B2GP-PLYP-D3(BJ)": 1.41, "CCSD(T)": 1.15}, {"member": "e⁻ + CuCp(PH3) → CuCp⁻ + PH3", "note": "CuCp⁻ keeps 1 imaginary mode, of up to 67i cm⁻¹, which pushing the atoms that way didn't remove.", "ωB97M-V": 0.93, "PBE0-D3(BJ)": 0.96, "r²SCAN-D4": 1.11, "B2GP-PLYP-D3(BJ)": 1.16, "CCSD(T)": 1.12}], "agreement": {"margin": 0.05, "all methods": {"on_each_member's_sign": {"agree": 4, "disagree": 0}, "on_each_pair's_order": {"agree": 4, "disagree": 0, "too_close_to_tell": 2}}, "PBE0-D3(BJ) against ωB97M-V": {"on_each_member's_sign": {"agree": 4, "disagree": 0}, "on_each_pair's_order": {"agree": 5, "disagree": 0, "too_close_to_tell": 1}, "mean_difference": 0.075, "mean_absolute_difference_as_percent_of_the_mean_size": 7.9, "mean_absolute_difference_in_changes_between_members_as_percent_of_their_mean_size": 30.9}, "r²SCAN-D4 against ωB97M-V": {"on_each_member's_sign": {"agree": 4, "disagree": 0}, "on_each_pair's_order": {"agree": 5, "disagree": 0, "too_close_to_tell": 1}, "mean_difference": 0.138, "mean_absolute_difference_as_percent_of_the_mean_size": 14.5, "mean_absolute_difference_in_changes_between_members_as_percent_of_their_mean_size": 18.4}, "B2GP-PLYP-D3(BJ) against ωB97M-V": {"on_each_member's_sign": {"agree": 4, "disagree": 0}, "on_each_pair's_order": {"agree": 5, "disagree": 0, "too_close_to_tell": 1}, "mean_difference": 0.192, "mean_absolute_difference_as_percent_of_the_mean_size": 20.3, "mean_absolute_difference_in_changes_between_members_as_percent_of_their_mean_size": 16.9}, "CCSD(T) against ωB97M-V": {"on_each_member's_sign": {"agree": 4, "disagree": 0}, "on_each_pair's_order": {"agree": 4, "disagree": 0, "too_close_to_tell": 2}, "mean_difference": 0.04, "mean_absolute_difference_as_percent_of_the_mean_size": 7.9, "mean_absolute_difference_in_changes_between_members_as_percent_of_their_mean_size": 58.8}}}]}